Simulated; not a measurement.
{"formula": "V4MoMn", "space_group": "P4/mmm", "property": "altermagnetism and spin splitting", "method": {"name": "r²SCAN", "program": "dft", "known_error": "Its classing of a given order agreed with a second analysis for all 137 antiferromagnets in our tests, so it is as sure as the calculated order and structure."}, "notes": ["The remaining notes are on the crystal's structure and ground state.", "r²SCAN can give a metal moments that are too large, or that the real one lacks, and can choose the wrong order."], "structure": {"cell": {"a": 2.986, "c": 9.028}, "sites": [["V", "2g", 0, 0, 0.3391], ["V", "2h", 0.5, 0.5, 0.1701], ["Mo", "1a", 0, 0, 0], ["Mn", "1d", 0.5, 0.5, 0.5]], "relaxed_in": "r²SCAN", "starting_structure": "a calculated one from the Open Quantum Materials Database"}, "values": {"is_altermagnet": false, "largest_spin_moment_within_a_sphere_μB": 2.16}, "ground_state": {"method": "r²SCAN", "program": "dft", "energy_above_hull_meV_per_atom": 28, "magnetic_order": "antiferromagnetic"}, "notes_on_the_results": {"notes": ["In the calculated order, spins are opposed in all of the Mn–V1 pairs at 2.56 Å and in none of the V1–V1 pairs at 2.90 Å. An element's sites are numbered as they come in the structure. The real crystal's pattern can be another.", "It isn't an altermagnet, since a translation takes one spin's atoms to the other's, which makes the two spins' bands the same at every k-point. None of the orders that were searched is one."]}}